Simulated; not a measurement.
{"formula": "Ta5Fe6Al", "space_group": "Immm", "property": "electric field gradients and quadrupole couplings", "method": {"name": "r²SCAN", "program": "dft", "known_error": "In our tests on 74 crystals, none a known magnet or with a U, 83 quadrupole couplings lay typically 10% from the measured ones, but small ones can be far off, and in four salts with nearly degenerate d orbitals Fe's Mössbauer splittings were mostly 1.6 to 3 times too large."}, "notes": ["The gradients are for atoms at rest. Vzz is the tensor's principal value of largest size. A coupling is the size of eQVzz/h, for the isotope's tabulated quadrupole moment Q (Stone, IAEA, INDC(NDS)-0833, 2021). A site's number counts its element's sites in the structure's order.", "Spin–orbit coupling is left out, which can move the gradients at and beside Ta. In our tests it moved some heavy elements' by next to nothing, and Bi's in Bi₂Se₃ by over half.", "The gradients are those of the magnetic state, whose order, uneven filling of the orbitals or slight distortion can give a site a gradient or an asymmetry that the structure's symmetry forbids. Where it makes a site's atoms differ, the largest is given. An NQR line leaves out the hyperfine field of that order, which would split it.", "The remaining notes are on the crystal's structure and ground state.", "r²SCAN puts the magnetic metals Cr, Fe and Co too low in energy beside many of their compounds, so one that has been made can seem unstable, most of all where that element is among its competing phases.", "r²SCAN can give a metal moments that are too large, or that the real one lacks, and can choose the wrong order."], "values": {"sites": {"Ta1": {"Vzz_1e21_V_per_m2": 17.2, "asymmetry": 0.48, "isotope": "181Ta", "quadrupole_coupling_size_MHz": 1321, "highest_NQR_line_MHz": 276}, "Ta2": {"Vzz_1e21_V_per_m2": 1.97, "asymmetry": 0.27, "isotope": "181Ta", "quadrupole_coupling_size_MHz": 151, "highest_NQR_line_MHz": 32.1}, "Ta3": {"Vzz_1e21_V_per_m2": 6.68, "asymmetry": 0.39, "isotope": "181Ta", "quadrupole_coupling_size_MHz": 512, "highest_NQR_line_MHz": 108}, "Fe1": {"Vzz_1e21_V_per_m2": 0.73, "asymmetry": 0.59}, "Fe2": {"Vzz_1e21_V_per_m2": -0.55, "asymmetry": 0.09}, "Al": {"Vzz_1e21_V_per_m2": 0.24, "asymmetry": 0.73, "Vzz_axis": "along b", "isotope": "27Al", "quadrupole_coupling_size_MHz": 0.837, "highest_NQR_line_MHz": 0.232}}}, "structure": {"cell": {"a": 4.317, "b": 5.946, "c": 13.026}, "sites": [["Ta", "2a", 0, 0, 0], ["Ta", "4i", 0, 0, 0.3383], ["Ta", "4j", 0.5, 0, 0.1678], ["Fe", "4h", 0, 0.252, 0.5], ["Fe", "8l", 0, 0.2497, 0.1663], ["Al", "2d", 0.5, 0, 0.5]], "relaxed_in": "r²SCAN", "starting_structure": "a guess, made by putting other elements into a known structure and scaling its cell"}, "ground_state": {"method": "r²SCAN", "program": "dft", "energy_above_hull_meV_per_atom": 64, "magnetic_order": "antiferromagnetic"}, "notes_on_the_results": {"notes": ["By Löwdin's projections, Al's p orbital along the axis of Vzz holds 0.90 electrons, and the two across it 0.94 each on average. These counts move charge from anions to cations, so they compare only between sites with like neighbours, and to about 0.03 electron. In our tests an imbalance of under 0.2 electron followed the gradient poorly.", "At Ta1, Ta2, Ta3, Fe1 and Fe2, a coarser mesh of k-points may change the gradient by up to a quarter, or by 0.04 × 10²¹ V/m² where it is small."]}, "run_times": {"this_property": ["r²SCAN single point with electric field gradients, 2 runs (24 atoms, spin-polarised): 2.5 min (270 k-points) and 5.3 min (576 k-points) on 16 vCPUs (Intel Xeon).", "r²SCAN single point (24 atoms, 288 k-points, spin-polarised): 4.0 min on 16 vCPUs (Intel Xeon).", "Together these used 3.1 vCPU-hours."]}}